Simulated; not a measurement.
{"formula": "SrMg2RhGa", "space_group": "P4/mmm", "property": "optical response and colour of a metal", "method": {"name": "r²SCAN", "program": "dft", "known_error": "In our tests on 21 metals, its reflectance near 633 nm missed the measured one by 4 percentage points in the median, but by 19 to 28 in copper, TiN and AuAl₂, and in an earlier test by 38 in VN."}, "notes": ["The spectrum is that of independent particles, without local fields or spin–orbit coupling. The free electrons' damping isn't calculated, but taken as 0.1 eV. The transitions between bands are smeared by 0.1 eV, and their lifetimes, which would smooth peaks and dips, are left out.", "A reflectance is a flat surface's at normal incidence, and the colour is that of its mirror reflection in daylight. They and ε are means over polarisations. The film is free-standing and has that mean ε, and the sunlight is AM1.5G. The sphere is far smaller than the wavelength, and a value for a range is a mean over photon energy. The dip is the lowest clear local minimum from 390 to 750 nm, and its place is only rough.", "These are the figures of the magnetic order that is given, and can change much with that order. The plasma energy and colour can be far off if the moments are false.", "The lowest plasmon is taken as the first energy at which ε₁ rises through zero with an ε₂ under 2, or under 5 if that zero is sharp. The strongest peak of energy loss can lie far higher. Over 8 eV ε₁ often grazes zero, so the plasmon can be many eV wide, and another zero could have counted. Its energy hasn't been tested against measurement."], "caution": "The crystal's structure or ground state is in some doubt; see the notes after the results.", "values": {"unscreened_plasma_energy_of_free_electrons_eV": 3.63, "least_unscreened_plasma_energy_over_polarisations_eV": 3.42, "polarisation_of_plasmon_and_onset": "along c", "lowest_plasmon_eV": 11.42, "interband_onset_eV": null, "reflectance_percent": {"450 nm": 46, "550 nm": 40, "633 nm": 37, "650 nm": 37}, "permittivity_at_633_nm": {"ε1": 6.8, "ε2": 10}, "dip_in_reflectance": {"wavelength_nm": 740, "reflectance_percent": 36}, "interband_ε2": {"0.5 eV": 4.6, "0.75 eV": 7.4, "1 eV": 11, "1.25 eV": 12, "1.5 eV": 9.7, "2 eV": 10, "3 eV": 13, "5 eV": 4.6}, "colour_CIELAB": {"L*": 69, "a*": 0, "b*": -6, "C*": 6}, "sunlight_absorbed_by_an_opaque_piece_percent": 57, "daylight_through_a_10_nm_film_percent": 35, "width_of_hyperbolic_range_eV": 0.0, "absorption_of_a_small_sphere_in_water_um2_per_um3": {"400 to 700 nm": 14, "700 to 1350 nm": 8.8}, "mean_interband_ε2_from_800_to_2500_nm": 9.4}, "structure": {"cell": {"a": 4.985, "c": 4.828}, "sites": [["Sr", "1a", 0, 0, 0], ["Mg", "2e", 0, 0.5, 0.5], ["Rh", "1d", 0.5, 0.5, 0.5], ["Ga", "1c", 0.5, 0.5, 0]], "relaxed_in": "r²SCAN", "starting_structure": "a calculated one from the Alexandria database"}, "ground_state": {"method": "r²SCAN", "program": "dft", "energy_above_hull_meV_per_atom": 61, "magnetic_order": "ferromagnetic"}, "notes_on_the_results": {"notes": ["The free electrons' plasma energy is 3.63 eV (3.4 across c and 4.0 along c). The plasmon is given for light polarised along c, where the crystal conducts best. That polarisation's ε₁ first rises through zero at 0.81 eV, but with an ε₂ of 9.4 that is too damped to count as a plasmon. The lowest zero that is sharp, or has little loss, is the plasmon at 11.42 eV.", "Up to 8 eV, the mean ε₂ of the transitions between bands has local peaks of 12 at 1.2 eV and 15 at 2.8 eV. For light polarised along c, the ε₂ of the transitions between bands is already over 1 at 0.3 eV, the lowest energy that is looked at, so no onset is given. A clear window, in which it stays under 1 just above the plasmon, is looked for only where the plasmon lies under 5 eV.", "At 633 nm, depending on the polarisation, it reflects 36% across c and 38% along c, a contrast of 2 points.", "Between 0.5 and 5 eV, a small sphere of it in water absorbs with its most prominent peak at 1.02 eV, where its cross-section for each volume is 9.1 μm² per μm³ and ε is −0.38 + 8.2i for the polarisation that absorbs most. By 5 eV that cross-section has risen further, to 106. The sphere's plasmon needs ε₁ near −3.5 and a small ε₂.", "From 2.99 eV to 3.30 eV, ε₁ is negative for one polarisation and positive for another, and that is the widest of several such stretches. But to count as hyperbolic it has to be larger in size than ε₂ in both, and no such range is 0.05 eV wide. Within that stretch it comes nearest at 3.08 eV, where ε is 0.76 + 11i across c and −2.0 + 18i along c.", "The remaining notes are on the crystal's structure and ground state.", "DFT often gives a metal weak moments that the real one lacks, so this one's may not be real."]}, "run_times": {"this_property": ["r²SCAN single point with independent-particle optics (5 atoms, 686 k-points, 75 bands, k·p interpolation between the k-points, spin-polarised): 81 s on 4 vCPUs (AMD EPYC)."]}}